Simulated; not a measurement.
{"formula": "Ca2GaSbO6", "space_group": "P2_1/c", "property": "infrared spectrum", "method": {"name": "r²SCAN, from the harmonic vibrations at Γ and the Born charges", "program": "dft", "known_error": "In our tests of r²SCAN on 200 measured infrared and Raman lines of 41 crystals, half of the frequencies were within 1.6% and nine in ten within 7%, soft ones worst, but no intensity was compared with a measurement."}, "notes": ["By symmetry, the optical modes are 12Ag + 12Bg, seen in Raman spectra alone; and 17Au + 16Bu, seen in infrared spectra alone.", "Only a few kinds of bond are examined in naming a mode's motion, so it may also stretch others.", "The lines are at their harmonic, transverse frequencies. Stability away from Γ wasn't calculated. Intensities are areas, averaged over directions and for a mole of the formula as it's written. A relative one has the largest as 100, and is null where symmetry forbids the line. Brackets give the direction of the field that is absorbed. Only the main shares of the kinetic energy are given.", "The values leave out spin–orbit coupling.", "The remaining notes are on the crystal's structure and ground state.", "The gap in r²SCAN is typically 20 to 30% too narrow, by our tests."], "caution": "Some of these results are doubtful; see the notes after them.", "structure": {"cell": {"a": 5.403, "b": 5.51, "c": 9.382, "beta": 124.98}, "sites": [["Ca", "4e", 0.2378, 0.0476, 0.7492], ["Ga", "2a", 0, 0, 0], ["Sb", "2d", 0.5, 0, 0.5], ["O", "4e", 0.1601, 0.2058, 0.4551], ["O", "4e", 0.2505, 0.7072, 0.454], ["O", "4e", 0.3372, 0.0256, 0.25]], "relaxed_in": "r²SCAN", "starting_structure": "a calculated one from the Alexandria database"}, "values": {"infrared_active_lines": 33, "strongest_line_cm-1": 395, "its_intensity_km_per_mol": 832, "total_intensity_km_per_mol": 7558, "highest_polar_longitudinal_frequency_cm-1": 744, "lines": [{"frequency_cm-1": 119, "symmetry": "Au (∥ b)", "relative_intensity": 1, "raman_active": false, "kinetic_energy": "Sb 42%, O 26%, Ca 23%"}, {"frequency_cm-1": 135, "symmetry": "Bu (⊥ b)", "relative_intensity": 9, "raman_active": false, "kinetic_energy": "Sb 53%, O 26%, Ca 16%"}, {"frequency_cm-1": 154, "symmetry": "Au (∥ b)", "relative_intensity": 5, "raman_active": false, "kinetic_energy": "Ca 46%, Ga 41%"}, {"frequency_cm-1": 157, "symmetry": "Bu (⊥ b)", "relative_intensity": 1, "raman_active": false, "kinetic_energy": "Ga 57%, Ca 35%"}, {"frequency_cm-1": 167, "symmetry": "Ag", "relative_intensity": null, "raman_active": true, "kinetic_energy": "O 78%, Ca 22%"}, {"frequency_cm-1": 177, "symmetry": "Au (∥ b)", "relative_intensity": 2, "raman_active": false, "kinetic_energy": "Ga 40%, Sb 31%, Ca 25%"}, {"frequency_cm-1": 178, "symmetry": "Ag", "relative_intensity": null, "raman_active": true, "kinetic_energy": "Ca 89%"}, {"frequency_cm-1": 180, "symmetry": "Au (∥ b)", "relative_intensity": 0, "raman_active": false, "kinetic_energy": "Ca 44%, Sb 26%, Ga 25%"}, {"frequency_cm-1": 188, "symmetry": "Bg", "relative_intensity": null, "raman_active": true, "kinetic_energy": "Ca 86%"}, {"frequency_cm-1": 190, "symmetry": "Bu (⊥ b)", "relative_intensity": 50, "raman_active": false, "kinetic_energy": "Ca 59%, O 24%"}, {"frequency_cm-1": 200, "symmetry": "Ag", "relative_intensity": null, "raman_active": true, "kinetic_energy": "Ca 84%, O 16%"}, {"frequency_cm-1": 200, "symmetry": "Bg", "relative_intensity": null, "raman_active": true, "kinetic_energy": "O 91%"}, {"frequency_cm-1": 213, "symmetry": "Bu (⊥ b)", "relative_intensity": 29, "raman_active": false, "kinetic_energy": "Ca 59%, O 23%"}, {"frequency_cm-1": 217, "symmetry": "Bg", "relative_intensity": null, "raman_active": true, "kinetic_energy": "O 92%"}, {"frequency_cm-1": 222, "symmetry": "Au (∥ b)", "relative_intensity": 24, "raman_active": false, "kinetic_energy": "O 33%, Sb 29%, Ga 28%"}, {"frequency_cm-1": 227, "symmetry": "Au (∥ b)", "relative_intensity": 1, "raman_active": false, "kinetic_energy": "Ca 59%, Ga 27%"}, {"frequency_cm-1": 230, "symmetry": "Bg", "relative_intensity": null, "raman_active": true, "kinetic_energy": "Ca 78%, O 22%"}, {"frequency_cm-1": 242, "symmetry": "Au (∥ b)", "relative_intensity": 4, "raman_active": false, "kinetic_energy": "O 71%, Ga 21%"}, {"frequency_cm-1": 245, "symmetry": "Bu (⊥ b)", "relative_intensity": 72, "raman_active": false, "kinetic_energy": "Ga 61%, O 32%"}, {"frequency_cm-1": 249, "symmetry": "Bg", "relative_intensity": null, "raman_active": true, "kinetic_energy": "Ca 89%"}, {"frequency_cm-1": 250, "symmetry": "Bu (⊥ b)", "relative_intensity": 60, "raman_active": false, "kinetic_energy": "Ga 63%, O 24%"}, {"frequency_cm-1": 264, "symmetry": "Ag", "relative_intensity": null, "raman_active": true, "kinetic_energy": "Ca 78%, O 22%"}, {"frequency_cm-1": 267, "symmetry": "Au (∥ b)", "relative_intensity": 70, "raman_active": false, "kinetic_energy": "Ga 43%, O 37%"}, {"frequency_cm-1": 279, "symmetry": "Ag", "relative_intensity": null, "raman_active": true, "kinetic_energy": "O 96%"}, {"frequency_cm-1": 280, "symmetry": "Bu (⊥ b)", "relative_intensity": 2, "raman_active": false, "kinetic_energy": "Ca 31%, O 29%, Ga 22%"}, {"frequency_cm-1": 288, "symmetry": "Au (∥ b)", "relative_intensity": 0, "raman_active": false, "kinetic_energy": "O 81%"}, {"frequency_cm-1": 299, "symmetry": "Bu (⊥ b)", "relative_intensity": 2, "raman_active": false, "kinetic_energy": "O 50%, Sb 29%"}, {"frequency_cm-1": 317, "symmetry": "Bu (⊥ b)", "relative_intensity": 0, "raman_active": false, "kinetic_energy": "O 54%, Sb 22%, Ca 20%"}, {"frequency_cm-1": 321, "symmetry": "Ag", "relative_intensity": null, "raman_active": true, "kinetic_energy": "O 86%"}, {"frequency_cm-1": 327, "symmetry": "Au (∥ b)", "relative_intensity": 29, "raman_active": false, "kinetic_energy": "O 43%, Ca 30%, Sb 15%"}, {"frequency_cm-1": 337, "symmetry": "Au (∥ b)", "relative_intensity": 67, "raman_active": false, "kinetic_energy": "O 41%, Sb 38%"}, {"frequency_cm-1": 343, "symmetry": "Bg", "relative_intensity": null, "raman_active": true, "kinetic_energy": "O 83%, Ca 17%"}, {"frequency_cm-1": 354, "symmetry": "Ag", "relative_intensity": null, "raman_active": true, "kinetic_energy": "O 92%"}, {"frequency_cm-1": 369, "symmetry": "Bu (⊥ b)", "relative_intensity": 48, "raman_active": false, "kinetic_energy": "O 60%, Sb 21%"}, {"frequency_cm-1": 371, "symmetry": "Au (∥ b)", "relative_intensity": 0, "raman_active": false, "kinetic_energy": "O 83%"}, {"frequency_cm-1": 384, "symmetry": "Bu (⊥ b)", "relative_intensity": 84, "raman_active": false, "kinetic_energy": "O 75%, Sb 17%"}, {"frequency_cm-1": 389, "symmetry": "Bg", "relative_intensity": null, "raman_active": true, "kinetic_energy": "O 93%"}, {"frequency_cm-1": 395, "symmetry": "Bu (⊥ b)", "relative_intensity": 100, "raman_active": false, "kinetic_energy": "O 78%"}, {"frequency_cm-1": 434, "symmetry": "Bu (⊥ b)", "relative_intensity": 1, "raman_active": false, "kinetic_energy": "O 82%"}, {"frequency_cm-1": 441, "symmetry": "Bg", "relative_intensity": null, "raman_active": true, "kinetic_energy": "O 98%"}, {"frequency_cm-1": 442, "symmetry": "Au (∥ b)", "relative_intensity": 4, "raman_active": false, "kinetic_energy": "O 79%"}, {"frequency_cm-1": 448, "symmetry": "Ag", "relative_intensity": null, "raman_active": true, "kinetic_energy": "O 100%"}, {"frequency_cm-1": 455, "symmetry": "Ag", "relative_intensity": null, "raman_active": true, "kinetic_energy": "O 100%"}, {"frequency_cm-1": 472, "symmetry": "Bg", "relative_intensity": null, "raman_active": true, "kinetic_energy": "O 99%", "motion": "stretches Ga–O"}, {"frequency_cm-1": 502, "symmetry": "Au (∥ b)", "relative_intensity": 12, "raman_active": false, "kinetic_energy": "O 84%"}, {"frequency_cm-1": 510, "symmetry": "Ag", "relative_intensity": null, "raman_active": true, "kinetic_energy": "O 100%", "motion": "stretches Sb–O and Ga–O"}, {"frequency_cm-1": 515, "symmetry": "Ag", "relative_intensity": null, "raman_active": true, "kinetic_energy": "O 100%", "motion": "stretches Sb–O"}, {"frequency_cm-1": 517, "symmetry": "Bg", "relative_intensity": null, "raman_active": true, "kinetic_energy": "O 100%", "motion": "stretches Sb–O"}, {"frequency_cm-1": 624, "symmetry": "Bu (⊥ b)", "relative_intensity": 0, "raman_active": false, "kinetic_energy": "O 93%", "motion": "stretches Sb–O and Ga–O"}, {"frequency_cm-1": 628, "symmetry": "Au (∥ b)", "relative_intensity": 81, "raman_active": false, "kinetic_energy": "O 94%", "motion": "stretches Sb–O and Ga–O"}, {"frequency_cm-1": 635, "symmetry": "Au (∥ b)", "relative_intensity": 0, "raman_active": false, "kinetic_energy": "O 91%", "motion": "stretches Sb–O"}, {"frequency_cm-1": 642, "symmetry": "Au (∥ b)", "relative_intensity": 4, "raman_active": false, "kinetic_energy": "O 94%", "motion": "stretches Sb–O and Ga–O"}, {"frequency_cm-1": 646, "symmetry": "Bu (⊥ b)", "relative_intensity": 79, "raman_active": false, "kinetic_energy": "O 94%", "motion": "stretches Sb–O and Ga–O"}, {"frequency_cm-1": 652, "symmetry": "Bu (⊥ b)", "relative_intensity": 62, "raman_active": false, "kinetic_energy": "O 95%", "motion": "stretches Sb–O and Ga–O"}, {"frequency_cm-1": 704, "symmetry": "Bg", "relative_intensity": null, "raman_active": true, "kinetic_energy": "O 97%", "motion": "stretches Sb–O and Ga–O"}, {"frequency_cm-1": 730, "symmetry": "Bg", "relative_intensity": null, "raman_active": true, "kinetic_energy": "O 100%", "motion": "stretches Sb–O and Ga–O"}, {"frequency_cm-1": 748, "symmetry": "Ag", "relative_intensity": null, "raman_active": true, "kinetic_energy": "O 100%", "motion": "stretches Sb–O and Ga–O"}]}, "ground_state": {"method": "r²SCAN", "program": "dft", "energy_above_hull_meV_per_atom": 0, "magnetic_order": "none"}, "notes_on_the_results": {"notes": ["The second strongest line, at 384 cm⁻¹, is 84% as strong as the strongest, so a small error could make them change places.", "The Born charges, as means over directions and each element's atoms, are 2.44 for Ca, 3.65 for Ga, 4.64 for Sb and −2.19 for O. A line's dipole needn't follow from the mean Born charges, since their principal values run from −2.98 to −1.70 for O."]}, "run_times": {"this_property": ["r²SCAN DFPT Γ-point phonons, permittivity and Born charges with their ground state (20 atoms, 36 k-points, further k-points of its own for the field's response): 61 s on 16 vCPUs (Intel Xeon)."]}}